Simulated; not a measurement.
{"formula": "Na3Ca3OsO8", "space_group": "R-3m", "property": "orbital make-up of the electronic states", "method": {"name": "r²SCAN, with Löwdin's projections of the states", "program": "our DFT code", "known_error": "In our tests on 61 crystals, our DFT code and VASP agreed within 0.05 eV on a centre and 1 point on a share nine times in ten, but another choice of orbitals often changes a share by 10 to 60% of itself, and typically moves a centre by 0.1 eV, or by 0.3 for an early metal's d and 0.7 for a metal's p."}, "notes": ["Our DFT code projects the states on free atoms' orbitals, made orthogonal by Löwdin's method, and our own script averages over energy, so counts and shares are approximate.", "A shell's centre is the mean energy of the middle 80% of its filled states, over all its element's atoms, and its marks are the means around their 10% and 90% points. Its count includes its share of the bonds, so a formally empty shell has one too.", "What a shell has below the lowest energy that is counted, as in the 2s bands of N, O and F, is left out, so its count can be short.", "Energies are from the valence-band top, and states are counted down to −12 eV. A shell may have gaps between its marks, so its centre is a mean and needn't be a level. Weight in a distant band can pull a mark far out, and the centre too.", "The shares of the highest filled and the lowest empty state are means over any states that are degenerate with them. Those within 0.3 eV can differ, since a flatter band nearby can outweigh that state.", "The rest of the states lies in shells that aren't named, such as most elements' outer s, or in no orbital, as between the atoms. Most metals' empty p shells aren't projected on, so their neighbours' counts and shares take in part of that weight.", "The empty d shell of Ca is projected on for the shares, and not for the counts.", "The d shell of Ca is wide enough to take in part of the neighbours' states, so its weight in the filled states can be too high.", "These states are calculated without spin–orbit coupling, which would split Os 5d, and could mix or swap the make-up of the band edges.", "The remaining notes are on the crystal's structure and ground state.", "The magnetic orders were compared without spin–orbit coupling, which is strong on Os, and can change which is lowest.", "r²SCAN can choose the wrong magnetic order, or give one to a crystal that really has none."], "caution": "The crystal's structure or ground state is in some doubt; see the notes after the results.", "structure": {"cell": {"a": 6.677, "c": 16.344}, "sites": [["Na", "9d", 0.5, 0, 0.5], ["Ca", "9e", 0.5, 0, 0], ["Os", "3a", 0, 0, 0], ["O", "6c", 0, 0, 0.26], ["O", "18h", 0.1358, 0.8642, 0.0653]], "relaxed_in": "r²SCAN", "starting_structure": "a calculated one from the Alexandria database"}, "values": {"filled_shells": {"Os 5d": {"electrons_per_atom": 4.9, "centre_eV": -6.32, "lower_mark_eV": -6.8, "upper_mark_eV": -2.0}, "O 2p": {"electrons_per_atom": 5.1, "centre_eV": -2.95, "lower_mark_eV": -6.2, "upper_mark_eV": -1.2}}, "shares_within_0.3_eV_of_the_valence_band_top_percent": {"O 2p": 48, "Os 5d": 45, "Ca 3d": 2, "the rest": 5}, "shares_within_0.3_eV_of_the_conduction_band_bottom_percent": {"O 2p": 53, "Os 5d": 43, "Ca 3d": 1, "the rest": 3}, "shares_of_the_highest_filled_state_percent": {"O 2p": 49, "Os 5d": 45, "Ca 3d": 1, "the rest": 5}, "shares_of_the_lowest_empty_state_percent": {"O 2p": 47, "Os 5d": 45, "Ca 3d": 5, "the rest": 3}, "other_spins_edge_below_the_valence_band_top_eV": 0.73, "other_spins_edge_above_the_conduction_band_bottom_eV": 0.33, "top_and_bottom_have_opposite_spins": false}, "ground_state": {"method": "r²SCAN", "program": "our DFT code", "energy_above_hull_meV_per_atom": 49, "magnetic_order": "ferromagnetic", "kind_of_order_is_decided_in_this_method": false}, "notes_on_the_results": {"notes": ["The remaining notes are on the crystal's structure and ground state.", "The magnetic order is undecided, since the lowest states are too close to rank with confidence.", "Without a U, the gap in r²SCAN of a compound with moments on an open d shell can be several times too narrow."]}, "run_times": {"this_property": ["Our DFT code, r²SCAN single point with density of states, 2 runs (15 atoms, 7×7×7 k-mesh, 10×10×10 k-mesh for the density of states, spin-polarised): 64 to 67 s each on 16 vCPUs (Intel Xeon).", "Of these, the runs added for the analysis of the shells (methods run: r²SCAN) used 17 vCPU-minutes.", "Of these, the runs added for the analysis of the band edges (methods run: r²SCAN) used 18 vCPU-minutes.", "A calculation may also rest on runs that weren't added for it."]}}